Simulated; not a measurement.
{"formula": "Na2LaAcSe4", "space_group": "P2/m", "property": "orbital make-up of the electronic states", "method": {"name": "r²SCAN+rVV10, with Löwdin's projections of the states", "program": "our DFT code", "known_error": "In our tests on 61 crystals, our DFT code and VASP agreed within 0.05 eV on a centre and 1 point on a share nine times in ten, but another choice of orbitals often changes a share by 10 to 60% of itself, and typically moves a centre by 0.1 eV, or by 0.3 for an early metal's d and 0.7 for a metal's p."}, "notes": ["Our DFT code projects the states on free atoms' orbitals, made orthogonal by Löwdin's method, and our own script averages over energy, so counts and shares are approximate.", "A shell's centre is the mean energy of the middle 80% of its filled states, over all its element's atoms, and its marks are the means around their 10% and 90% points. Its count includes its share of the bonds, so a formally empty shell has one too.", "The shares of the highest filled and the lowest empty state are means over any states that are degenerate with them. Those within 0.3 eV can differ, since a flatter band nearby can outweigh that state.", "The rest of the states lies in shells that aren't named, such as most elements' outer s, or in no orbital, as between the atoms. Most metals' empty p shells aren't projected on, so their neighbours' counts and shares take in part of that weight.", "The d shells of La and Ac are wide enough to take in part of the neighbours' states, so their weight in the filled states can be too high.", "The f shell of La is empty in the free atom, so its count is mixed in from other states, and its weight in the filled states depends much on the projection.", "The f shell of Ac is empty in the free atom, so its count is mixed in from other states, and its weight in the filled states depends much on the projection.", "r²SCAN puts the empty f levels of La too low, so their share of the lowest empty states can be too high.", "These states are calculated without spin–orbit coupling, which would split Se 4p.", "The remaining notes are on the crystal's structure and ground state.", "The gap in r²SCAN+rVV10 is typically 20 to 30% too narrow, by our tests."], "values": {"filled_shells": {"La 5d": {"electrons_per_atom": 1.7, "centre_eV": null, "lower_mark_eV": null, "upper_mark_eV": -0.7}, "La 4f": {"electrons_per_atom": 0.2, "centre_eV": -0.69, "lower_mark_eV": -3.1, "upper_mark_eV": -0.2}, "Ac 6d": {"electrons_per_atom": 1.8, "centre_eV": null, "lower_mark_eV": null, "upper_mark_eV": -0.8}, "Ac 5f": {"electrons_per_atom": 0.5, "centre_eV": -1.89, "lower_mark_eV": -10.5, "upper_mark_eV": -0.3}, "Se 4p": {"electrons_per_atom": 4.8, "centre_eV": -1.16, "lower_mark_eV": -2.2, "upper_mark_eV": -0.3}}, "shares_within_0.3_eV_of_the_valence_band_top_percent": {"Se 4p": 90, "Ac 5f": 4, "La 4f": 2, "Ac 6d": 1, "La 5d": 1, "the rest": 2}, "shares_within_0.3_eV_of_the_conduction_band_bottom_percent": {"La 5d": 45, "Ac 6d": 34, "Se 4p": 9, "La 4f": 3, "Ac 5f": 1, "the rest": 9}, "shares_of_the_highest_filled_state_percent": {"Se 4p": 89, "Ac 5f": 5, "La 4f": 4, "the rest": 2}, "shares_of_the_lowest_empty_state_percent": {"La 5d": 50, "Ac 6d": 33, "Se 4p": 9, "the rest": 8}}, "structure": {"cell": {"a": 7.322, "b": 4.418, "c": 7.657, "beta": 110.42}, "sites": [["Na", "1a", 0, 0, 0], ["Na", "1f", 0, 0.5, 0.5], ["La", "1e", 0.5, 0.5, 0], ["Ac", "1g", 0.5, 0, 0.5], ["Se", "2m", 0.2565, 0, 0.7586], ["Se", "2n", 0.2524, 0.5, 0.2438]], "relaxed_in": "r²SCAN+rVV10", "starting_structure": "a calculated one from the Alexandria database"}, "ground_state": {"method": "r²SCAN+rVV10", "program": "our DFT code", "energy_above_hull_meV_per_atom": 3, "magnetic_order": "none"}, "notes_on_the_results": {"notes": ["Part of La 5d lies far down, among the s bands, which pull its lower mark down to −10.0 eV, and can pull its centre too, which comes out at −2.25 eV, so neither is given as a value.", "Part of Ac 6d lies far down, among the s bands, which pull its lower mark down to −11.2 eV, and can pull its centre too, which comes out at −2.82 eV, so neither is given as a value.", "Energies are from the valence-band top, and states are counted down to −12 eV, or −17 for La 5d, Ac 6d and Se 4p. A shell may have gaps between its marks, so its centre is a mean and needn't be a level. Weight in a distant band can pull a mark far out, and the centre too."]}, "run_times": {"this_property": ["Our DFT code, r²SCAN+rVV10 single point with density of states (8 atoms, 96 k-points, 832-point k-mesh for the density of states): 18 s on 16 vCPUs (AMD EPYC)."]}}